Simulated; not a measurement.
{"step": "TiCl* → Ti* + Cl*", "face": "Ti₅Si₃(0001)", "about": "Part of a network of reactions for the thermal atomic layer deposition of Ti5Si3 on itself. The slab was cut from the crystal at rev-vdW-DF2's lattice (a = 7.444, c = 5.105 Å), and is 7.7 Å thick, with its lowest 53% of atoms held and Si and Ti outermost. In rev-vdW-DF2 it had the lowest surface energy of 13 endings of 3 low-index faces that aren't polar, each in its smallest cell, at chemical potentials midway between those of the film's equilibria with its two neighbouring solids. It's a magnet in rev-vdW-DF2, with up to 0.3 μB on an atom, and the learned potentials that proposed its structures take no spin. In rev-vdW-DF2's tests of this slab with Cl, CO and an adatom, a finer k-mesh than the energies' moved an energy of adsorption by up to 0.005 eV (0.2%), and more held layers by 0.08 eV (3.8%), where the percentages are of those energies' mean size. The moments lie in the slab's held underside, and the calculated crystal has none. They vary by a few μB a cell with the method and the k-mesh, at little cost in energy. r²SCAN+rVV10 would make the clean slab a stronger magnet, and 10 meV an atom lower than without spin, but that state isn't used.", "method": "Plane-wave PAW DFT in our DFT code. rev-vdW-DF2 made the structures and vibrations, from starts that learned potentials proposed, and r²SCAN+rVV10, optB88-vdW and RPBE are single points on those structures. optB88-vdW is close kin to rev-vdW-DF2, so their agreement shows little, and RPBE has no dispersion, so it binds large fragments too weakly. A star marks what is adsorbed. Each fragment is alone in its cell on a clean face, where a film that grows is crowded and rough. Energies are electronic, with no zero-point energy unless they say so. The slab is Ti54Si36, with its lowest 48 atoms held, in a cell of 1.44 nm² by 22.5 Å, with a dipole correction. Its k-mesh is 2×2 shifted for structures and 3×3 shifted for energies, which are extrapolated from a Gaussian smearing of 0.2 eV. Each energy had a search for lower electronic states. rev-vdW-DF2's also tested for a magnet, and the other methods have spin only where it found one. Wavenumbers are with the slab held still, so by the reduced mass the stretch of a bond to one of its atoms is too low, by up to about half where that atom is much the lighter. Reactants and products are each at their lowest found, and apart, from runs that aren't among those timed here. Atoms count as bonded within 1.22 times the sum of their covalent radii plus 0.1 Å, and hollows of different stacking aren't told apart.", "search": "The learned potential PET-MAD began 18 scans and 40 guesses with the bonds half made, and refined the lowest, which it also tried at 24 other places. Another learned potential climbed from 32 copies of the lowest tops. DFT tried 1 of the lowest paths, and a lower one may exist. Moves between sites and conformers are taken to be faster than the step. One calculator jumped between all these structures, which is the likely cause of any warning on its trajectory's energy.", "known_errors": ["Against 15 barriers of small molecules on Ru, Rh, Ir and NiAl, derived from measurements (three are those of functionals that match molecular beams, one of them RPBE), the mean absolute error was 0.41 eV (46% of the mean size) in rev-vdW-DF2, 0.50 (55%) in r²SCAN+rVV10, 0.35 (39%) in optB88-vdW and 0.16 (18%) in RPBE. On average rev-vdW-DF2 put the 7 from the gas 0.56 eV (77%) too low, the 5 splittings on the surface 0.29 eV (31%) too low and the 3 recombinations 0.28 eV (22%) too high. In rev-vdW-DF2, 29 differences between them of over 0.2 eV (0.87 on average) were 58% off, and 86% had the right sign. So rev-vdW-DF2 missed our pass mark (0.2 eV and 25%, with differences under 50% off and 85% right in sign). RPBE met it. Trends between faces are barely tested. No measured case had a halogen, a precursor or a large ligand, or was on Mo or a silicide.", "In all 26 whole reactions that were checked against tabulated enthalpies (of metal halides, carbonyls and RuO₄), all four methods put the way from the gaseous precursor to the film too far uphill, by a mean 1.6 to 1.9 eV a molecule (47% to 57% of the mean size). Their spread doesn't show this error, and how it's shared among the steps is unknown.", "A random 162 steps were searched again on PET-MAD alone, about three times as hard and from another seed. In rev-vdW-DF2 its top was over 0.1 eV lower (about 14% of a typical barrier) in 24, and that much higher in 11. Only 10 of the lower ones were converged saddles that lead to the products, and those were at most 0.5 eV lower.", "As a test of the program alone, VASP made r²SCAN+rVV10 single points on the same structures for 1099 steps of smaller fragments without spin. Its barriers differed from our DFT code's by a mean 0.004 eV (0.6% of their mean size), and by at most 0.03."], "outcome": "The top is a saddle that was converged on DFT's forces, with a negative curvature along its mode. DFT relaxations from its two sides gave the structures before and after it. Those could stop at 0.05 eV/Å, so either may be a shelf and no true minimum.", "top_above_the_reactants_eV": {"rev-vdW-DF2": 0.46, "r²SCAN+rVV10": 0.51, "optB88-vdW": 0.46, "RPBE": 0.54, "range": "0.08 eV, 16% of their mean size (0.05 eV without RPBE)"}, "reaction_energy_eV": {"rev-vdW-DF2": -0.4, "r²SCAN+rVV10": -0.39, "optB88-vdW": -0.36, "RPBE": -0.2, "range": "0.20 eV, 59% of their mean size (0.04 eV without RPBE)", "signs": "agree"}, "rates": {"about": "By transition-state theory, at kT/h over the highest in free energy of the top and the two sides, with no tunnelling, diffusion or count of equivalent paths. Where two fragments meet, a constant is per site, and is to be multiplied by both coverages. The adsorbate's atoms vibrate harmonically on a rigid slab, with imaginary modes and those under 50 cm⁻¹ raised to that, which understates the entropy of what is loosely bound.", "°C": [200, 300, 400], "forward": {"rev-vdW-DF2_zero_point_change_to_the_top_eV": -0.01, "rev-vdW-DF2_prefactor_over_the_top_at_300_°C_per_s": "3.9e+12", "log10_rate_constant_per_s": {"rev-vdW-DF2": [7.8, 8.6, 9.2], "r²SCAN+rVV10": [7.3, 8.2, 8.9], "optB88-vdW": [7.8, 8.6, 9.2], "RPBE": [7.0, 8.0, 8.7], "range": [0.8, 0.6, 0.5], "range_without_RPBE": [0.5, 0.4, 0.3]}}, "backward": {"rev-vdW-DF2_zero_point_change_to_the_top_eV": -0.02, "rev-vdW-DF2_prefactor_over_the_top_at_300_°C_per_s": "1.1e+13", "log10_rate_constant_per_s": {"rev-vdW-DF2": [4.0, 5.6, 6.8], "r²SCAN+rVV10": [3.6, 5.3, 6.5], "optB88-vdW": [4.5, 6.0, 7.1], "RPBE": [5.3, 6.7, 7.6], "range": [1.7, 1.4, 1.1], "range_without_RPBE": [0.9, 0.7, 0.6]}}}, "in_rev-vdW-DF2": {"apart": {"TiCl*": "Ti to 3 Si and 4 Ti; Cl to 1 Ti", "Ti*": "Ti to 3 Si and 4 Ti", "Cl*": "Cl to 3 Ti"}, "along_the_path": {"before": {"eV_against_the_top_on_the_structures_mesh": -0.46, "parting_Ti1–Cl2_Å": 2.41, "bonded": "Ti to 3 Si and 4 Ti; Cl to 1 Ti"}, "top": {"eV_against_the_top_on_the_structures_mesh": 0.0, "parting_Ti1–Cl2_Å": 2.94, "bonded": "Ti to 3 Si and 4 Ti; Cl to 2 Ti"}, "after": {"eV_against_the_top_on_the_structures_mesh": -0.82, "parting_Ti1–Cl2_Å": 4.33, "bonded": "Ti to 3 Si and 4 Ti; Cl to 3 Ti"}}, "at_the_top": {"bonds_to_the_slab_Å": {"Ti1–Ti(s)": [2.51, 3.01, 3.19, 3.32], "Ti1–Si(s)": [2.58, 2.6, 2.66], "Cl2–Ti(s)": [2.46, 2.93]}, "own_bonds_Å": {"Ti1–Cl2": 2.94}, "bader_charge_e": 0.22, "bader_charges_e": {"Ti1": 0.95, "Cl2": -0.73}, "work_function_eV": {"clean": 4.54, "with_it": 4.29}, "d_band_centre_of_the_bonded_atoms_when_clean_eV": 1.0, "moment_of_the_cell_μB": {"clean": 2.07, "with_it": 4.84}, "largest_move_of_a_slab_atom_Å": 0.37, "wavenumbers_cm-1": "96i 84 133 167 215 229", "structure_Å": "Ti1 0.00 0.00 1.21; Cl2 -1.51 -2.40 1.98; Ti(s) 0.23 0.13 -1.28; Ti(s) -2.00 2.05 -0.19; Ti(s) 2.82 1.06 -0.20; Ti(s) -0.38 -2.63 -0.19; Si(s) -2.01 -0.53 -0.32; Si(s) 0.51 2.38 0.13; Si(s) 1.94 -1.32 0.10; Ti(s) -3.55 -2.63 -0.11"}}, "doubts": ["Some of these results are doubtful; see the notes after them."], "notes_on_the_results": {"doubts": ["TiCl* has no spin in r²SCAN+rVV10, which would make the slab a stronger magnet. Its energy includes rev-vdW-DF2's change with spin less the clean slab's, of -0.07 eV.", "Ti* has no spin in r²SCAN+rVV10, which would make the slab a stronger magnet. Its energy includes rev-vdW-DF2's change with spin less the clean slab's, of -0.09 eV.", "Cl* has no spin in r²SCAN+rVV10, which would make the slab a stronger magnet. Its energy includes rev-vdW-DF2's change with spin less the clean slab's, of -0.03 eV.", "Cl* had the program's warning on its electronic state: unconfirmed state.", "The top has no spin in r²SCAN+rVV10, which would make the slab a stronger magnet. Its energy includes rev-vdW-DF2's change with spin less the clean slab's, of -0.08 eV."]}, "run_times": ["a search for a fragment's poses with the learned potential PET-MAD (92 atoms): 274 s on 16 vCPUs (Intel Xeon).", "a search for a step's saddles with the learned potential PET-MAD (92 atoms): 1,395 s on 16 vCPUs (Intel Xeon).", "rev-vdW-DF2 search for a saddle and its ends in our DFT code, with the learned potential PET-MAD choosing the steps (92 atoms): 2,301 s on 16 vCPUs (AMD EPYC).", "rev-vdW-DF2 relaxation of a slab in our DFT code (90 atoms): 360 s on 16 vCPUs (AMD EPYC).", "rev-vdW-DF2 single point on a slab in our DFT code, with a search for lower electronic states, 5 runs (90 to 92 atoms): 56 to 2,087 s each on 16 vCPUs (AMD EPYC, Intel Xeon).", "r²SCAN+rVV10 single point on a slab in our DFT code, with a search for lower electronic states, 2 runs (90 to 92 atoms): 180 to 187 s each on 16 vCPUs (AMD EPYC).", "optB88-vdW single point on a slab in our DFT code, with a search for lower electronic states, 2 runs (90 to 92 atoms): 1,441 to 1,603 s each on 16 vCPUs (Intel Xeon).", "RPBE single point on a slab in our DFT code, with a search for lower electronic states, 2 runs (90 to 92 atoms): 717 to 799 s each on 16 vCPUs (AMD EPYC, Intel Xeon).", "searches for saddles and their ends with a learned potential, and not DFT (92 atoms): 18 s on one shared H100.", "rev-vdW-DF2 force constants of an adsorbate by finite differences in our DFT code (92 atoms): 2,172 s on 16 vCPUs (Intel Xeon)."]}